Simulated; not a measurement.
{"film": "amorphous In–Zn oxide (In:Zn = 2:1)", "defect": "one added H", "method": "Plane-wave PAW DFT in VASP 6.6.1, with the potentials In_d, Ga_d_GW, Zn, O and H, at 450 eV, in a periodic amorphous cell of about 72 metal atoms, made self-consistent at the one k-point (¼, ¼, ¼). Each run begins with a rough one in PBEsol, which in a charged cell gives a BRMIX warning, as it starts from neutral atoms. Every run is a single point at a structure that r²SCAN relaxed in our DFT code, in a cell that a learned potential had quenched. A defect's structure is a minimum from a search about one site. It needn't be the lowest there, nor its charge the stable one. The cell has one defect for about 100 O, and a uniform background cancels any charge. Its O are matched to the perfect film's by the least movement, which also names any vacant site, and a distance from the defect is from the nearest of that site and its H. r²SCAN and LAK are meta-GGAs, and HSE06 is a screened hybrid. A quadrupole coupling, as NMR sees it, is C_Q = eQV_zz/h, where V_zz is the largest principal value in size of the electric field gradient at the nucleus, with the atoms at rest and no spin. η is that tensor's asymmetry, from 0 to 1, and near 1 the sign of C_Q means little. Q is 2.85783 for ²H, −25.58 for ¹⁷O, 772 for ¹¹⁵In, 107 for ⁷¹Ga and 122 for ⁶⁷Zn, in mb (Pyykkö, Mol. Phys. 116, 1328, 2018), the last good to 8%. The cores are frozen, so their polarisation is left out. The atoms described are any H, any hydroxyl's O, the nearest metal to any H on metal and, where electrons are trapped, the nearby metal or pair of metals whose spheres gain most s electrons in r²SCAN. Beside an H, those must also match the metals that hold the electrons in our DFT code. If that leaves no O or no metal, the most changed one is added, which is that within 4 Å whose 1s level the defect moves most, up or down. In, Ga and Zn count as bonded to O within 2.65, 2.35 and 2.5 Å, and to H within 2.45, 2.2 and 2.25, and H to O within 1.3.", "film's_making": "The film is modelled by 8 cubic, periodic and stoichiometric cells of 168 atoms, with no surface and no hydrogen of their own. A learned potential cooled each from a melt, at 30 K/ps from 1,900 to 700 K, at no pressure. Most compositions were cooled more slowly, but those like this one then tend to crystallise. r²SCAN relaxed the cells to zero pressure, though a cube keeps a shear stress of about 1 GPa, and aged them: it put a vacancy (neutral, and +2) or a proton at each O, or a hydride beside each metal atom, relaxed, undid that and relaxed again, and kept any form that was over 0.04 eV lower with no O–O or metal–metal bond. A wider search can still find lower ones. A sputtered or ALD film isn't made so, and its structure may differ.", "known_errors": "Against PySCF's r²SCAN with all electrons in 11 small molecules, the gradients at In, Ga and Zn were on average 10 to 12% too small with the usual potentials, and 2 to 4% with semicore ones, which free the next s and p shells. With either they were about 4% too small at O, and 3% too large at H. In four cells of amorphous InGaZnO₄, semicore potentials raised In's by 10%, Ga's by 9% and Zn's by 4%. No value here is corrected for that. In five defects' cells with the usual potentials, a cutoff of 600 eV or four k-points moved an element's in r²SCAN by under 1% on average. No larger cell was tried, and no second code has repeated a film.", "lab_check": "Against seven measured couplings of Zn, Ga and O in crystalline oxides and hydroxides, r²SCAN's median miss was 20%, which misses our bar of 15%, LAK's 20% and HSE06's 18%. r²SCAN's were 20 to 26% too small at three Ga, 43% at the one Zn, and up to 17% too large at three O. With semicore potentials, which we tried afterwards, its median miss was 18%. We found none at In or H, or in a film.", "series": "Quadrupole couplings: added H atoms in amorphous In–Zn oxide (In:Zn = 2:1)", "cell": {"name": "cell 1, site 127", "atoms_with_no_defect": "In48 Zn24 O96", "side_Å": 13.05, "film's_density_g/cm³": 6.48}, "charge": "−1", "hydrogen_is": "H on metal", "atoms_within_4_Å_of_the_defect_or_described_below,_by_their_numbers_in_this_cell,_xyz_in_Å": "H 168: 0.00 0.00 0.00; Zn 67: -0.66 0.20 -1.48; In 4: 2.01 0.53 0.29; O 114: 0.82 1.77 1.54; O 167: 2.06 -1.64 -0.05; O 106: 0.82 -0.67 -2.56; O 118: -1.21 2.03 -1.69; O 90: -1.79 -1.41 -1.99; In 42: -1.74 -2.51 -0.10; O 135: -3.18 -0.98 0.42; O 76: 2.61 -0.16 2.31; In 22: -1.99 3.00 -0.04; O 94: -0.93 -2.93 1.88; Zn 64: -0.12 -2.32 -2.78; O 103: 3.35 0.52 -1.40; In 12: 0.95 0.93 3.44; In 34: 2.94 -1.44 -2.05; O 102: -2.12 2.57 1.99; O 129: -0.44 -3.71 -1.33", "about_this_form": ["A wider search in r²SCAN has since found a lower form at this site and charge.", "This form came from a search for H on metal, which usually isn't the lowest at this charge: in r²SCAN a hydroxyl beside a metal–metal bond is often lower."], "nuclei": [{"nucleus": "²H of atom 168", "is": "an H on metal", "neighbours_(and_how_many_O_each_metal_has)": "Zn at 1.63 Å (3 O), In at 2.09 Å (5 O); nearest O at 2.49 and 2.63 Å", "C_Q_MHz": {"r²SCAN": 0.054, "LAK": 0.056, "HSE06": 0.056}, "η": {"r²SCAN": 0.4, "LAK": 0.39, "HSE06": 0.41}}, {"nucleus": "¹⁷O of atom 114", "is": "the most changed O within 4 Å", "neighbours_(and_how_many_O_each_metal_has)": "Zn at 1.88 Å (4 O), In at 2.07 Å (5 O), In at 2.13 Å (5 O)", "from_the_defect_Å": 2.49, "in_the_perfect_film": "Zn at 1.95 Å (4 O), In at 2.08 Å (5 O), In at 2.16 Å (5 O)", "moved_from_there_Å": 0.29, "in_the_perfect_film_in_r²SCAN": {"C_Q_MHz": 4.99, "η": 0.59}, "C_Q_MHz": {"r²SCAN": 5.31, "LAK": 5.0, "HSE06": 5.53}, "η": {"r²SCAN": 0.4, "LAK": 0.45, "HSE06": 0.41}}, {"nucleus": "⁶⁷Zn of atom 67", "is": "the nearest metal to an H on metal", "neighbours": "O at 1.93, 2.02 and 2.03 Å; H at 1.63 Å; nearest metal Zn at 2.88 Å", "from_the_defect_Å": 1.63, "in_the_perfect_film": "O at 1.87, 1.91, 2.00 and 2.33 Å; nearest metal Zn at 2.92 Å", "moved_from_there_Å": 0.73, "in_the_perfect_film_in_r²SCAN": {"C_Q_MHz": 35.7, "η": 0.86}, "C_Q_MHz": {"r²SCAN": 19.8, "LAK": 20.2, "HSE06": 20.6}, "η": {"r²SCAN": 0.55, "LAK": 0.53, "HSE06": 0.5}}], "other_atoms_within_4_Å": {"columns": "the atom (and its neighbours), its distance from the defect in Å, C_Q in MHz in the perfect film in r²SCAN, the same here in r²SCAN, LAK and HSE06, and η here in r²SCAN", "rows": ["In 4 (5 O and 1 H, was 5 O) 2.10 279 -203 -201 -216 0.73", "O 167 (In3) 2.63 3.94 4.16 3.91 4.39 0.64", "O 106 (In2Zn2) 2.77 1.17 1.21 1.15 1.27 0.90", "O 118 (In2Zn) 2.90 5.19 5.40 4.95 5.73 0.44", "O 90 (InZn3) 3.02 2.89 -2.03 1.92 2.12 0.99", "In 42 (5 O) 3.05 262 246 243 262 0.20", "O 135 (In3) 3.36 5.03 5.06 4.68 5.29 0.67", "O 76 (In4) 3.49 2.41 2.11 1.99 -2.18 0.97", "In 22 (5 O) 3.60 -224 -192 -190 -205 0.33", "O 94 (In3Zn) 3.61 3.32 3.50 3.29 3.59 0.55", "Zn 64 (4 O, was 5 O) 3.62 23.8 31.3 31.7 31.7 0.47", "O 103 (In2Zn2) 3.67 2.71 2.69 2.50 2.86 0.66", "In 12 (5 O) 3.69 -183 -181 -178 -193 0.78", "In 34 (6 O) 3.86 -290 -268 -267 -282 0.26", "O 102 (In3) 3.88 -4.24 -4.52 -4.20 4.75 0.97", "O 129 (In2Zn2) 3.97 2.63 2.74 2.61 2.86 0.53"]}, "run_times": ["r²SCAN ground state, with core levels and field gradients, in VASP, 2 runs (168 to 169 atoms): 677 to 816 s each on 16 vCPUs (AMD EPYC).", "LAK ground state, with core levels and field gradients, in VASP (169 atoms): 714 s on 16 vCPUs (Intel Xeon).", "HSE06 ground state, with core levels and field gradients, in VASP (169 atoms): 3,582 s on 16 vCPUs (AMD EPYC)."]}